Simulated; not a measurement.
{"formula": "C4H16As2N2O8", "space_group": "P2_1/c", "property": "spin–orbit splittings at the band edges", "method": {"name": "r²SCAN with spin–orbit coupling", "program": "dft", "known_error": "In our tests on 11 semiconductors with no atom heavier than tellurium, r²SCAN's split-off energies were typically 5% under the measured ones (in Carrier and Wei, arXiv:cond-mat/0403409), while its gaps are usually too narrow, and its spin splittings have had only one test against measurement (Sakano et al., arXiv:1205.3005)."}, "notes": ["The bands, and so the gap, were made self-consistent with spin–orbit coupling, with no atom moved.", "The crystal has an inversion, which with time reversal keeps every level twofold, so no band's spins are split.", "Coordinates of k are in the reciprocal axes of the conventional cell.", "The remaining notes are on the crystal's structure and ground state.", "In a crystal of molecules, the gap in r²SCAN+rVV10 was typically 35 to 45% narrower than by G₀W₀ in our tests."], "values": {"r²SCAN_gap_without_the_coupling_eV": 5.15, "r²SCAN_gap_with_the_coupling_eV": 5.15, "valence_top_at": "near k = (0.33, 0, −0.33)", "conduction_bottom_at": "Γ", "valence_spin_splitting_meV": 0, "valence_spin_splitting_coefficient_α_eV_Å": 0, "conduction_spin_splitting_meV": 0, "conduction_spin_splitting_coefficient_α_eV_Å": 0}, "structure": {"cell": {"a": 5.545, "b": 8.994, "c": 10.78, "beta": 93.44}, "sites": [["C", "4e", 0.1441, 0.1219, 0.456], ["C", "4e", 0.2188, 0.5389, 0.9449], ["H", "4e", 0.038, 0.1606, 0.3739], ["H", "4e", 0.0761, 0.7488, 0.9347], ["H", "4e", 0.1013, 0.1218, 0.6466], ["H", "4e", 0.2452, 0.0081, 0.0694], ["H", "4e", 0.3021, 0.1934, 0.4699], ["H", "4e", 0.3203, 0.5554, 0.8627], ["H", "4e", 0.327, 0.5751, 0.0272], ["H", "4e", 0.4843, 0.7176, 0.7254], ["As", "4e", 0.4047, 0.5655, 0.3292], ["O", "4e", 0.2633, 0.6088, 0.456], ["O", "4e", 0.2839, 0.0747, 0.1429], ["O", "4e", 0.324, 0.0954, 0.7622], ["O", "4e", 0.355, 0.7014, 0.2179], ["N", "4e", 0.0062, 0.6399, 0.9353]], "relaxed_in": "r²SCAN+rVV10", "starting_structure": "a measured one from the Crystallography Open Database"}, "ground_state": {"method": "r²SCAN+rVV10", "program": "dft", "energy_above_hull_meV_per_atom": 134, "magnetic_order": "none"}, "notes_on_the_results": {"notes": ["Without the coupling, neither edge is a threefold level that lies clear of the other bands, so no split-off energy is given.", "The remaining notes are on the crystal's structure and ground state.", "Its volume ends 7% smaller than in the measured structure from which it began. The calculation leaves out thermal and zero-point expansion."]}, "run_times": {"this_property": ["r²SCAN single point, 2 runs (64 atoms): 9 s (84 k-points) and 10 s (24 k-points) on 16 vCPUs.", "r²SCAN single point with band energies, 2 runs (64 atoms, 24 k-points): 12 s (bands at 55 k-points) and 17 s (bands at 15 k-points) on 16 vCPUs.", "r²SCAN+SOC single point with band energies (64 atoms, 24 k-points, with a search for the band edges over many further k-points): 45 s on 16 vCPUs (Intel Xeon).", "Together these used 25 vCPU-minutes."]}}